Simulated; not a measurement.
{"formula": "Cs3PoF8", "space_group": "I-42m", "property": "relaxed structure and formation energy", "method": {"name": "r²SCAN", "program": "our DFT code", "known_error": "On oxides and halides in our tests, it missed measured formation enthalpies by 0.07 eV per atom and volumes by 1% on average."}, "notes": ["A learned potential took the relaxation's first steps, and DFT finished it. No distortion of lower symmetry was looked for, except any that an order of spins or orbitals brings, so the crystal may be unstable against one.", "The values with spin–orbit coupling rest on a further run, with no atom moved and the spins started along c. All the others leave it out. In our tests on six compounds, our DFT code and VASP differed by 0.01 eV per atom on average in the coupling's effect on the formation energy.", "The hull is built from a list of measured and predicted phases of these elements, in the same method. Most of those were relaxed by a learned potential and then loosely by DFT, which in a few left the potential's cell as it was.", "Without spin–orbit coupling, which lowers free atoms of Tl, Pb, Bi and Po, the cohesive energy is too high.", "The density takes Po's mass number as 209.", "A label such as Cs1 counts that element's sites, in the structure's order.", "The formation energy is relative to bcc Cs, simple cubic Po and F₂ molecules.", "Our list of phases has no other structure of this formula, so none was compared.", "Nearly all the compounds of Po from which the hull is built are copies of like elements' compounds, so a missing competing phase is likelier than usual.", "Polonium has no stable isotope, so this crystal is radioactive.", "Without a U, r²SCAN can turn an insulating oxide or halide with moments into a metal.", "r²SCAN can give a metal moments that are too large, or that the real one lacks, and can choose the wrong order."], "caution": "Some of these results are doubtful; see the notes after them.", "values": {"formation_energy_eV_per_atom": -2.599, "energy_above_hull_meV_per_atom": 0, "cohesive_energy_eV_per_atom": 3.54, "band_gap_eV": 0.0, "states_at_fermi_level_per_eV_per_atom": 0.04, "unenhanced_sommerfeld_coefficient_mJ_per_K2_per_mol_of_atoms": 0.09, "density_g_per_cm3": 5.1, "volume_Å3_per_atom": 20.62, "magnetic_order": "ferromagnetic", "kind_of_order_is_decided_in_this_method": false, "net_moment_μB_per_formula_unit": 1.0, "formation_energy_with_spin_orbit_eV_per_atom": -2.528, "band_gap_with_spin_orbit_eV": 0.0, "states_at_fermi_level_with_spin_orbit_per_eV_per_atom": 0.04, "dimensions_of_bonding": 3, "is_polar": false, "nearest_neighbours_Å": {"Po–F": 2.15, "Cs–F": 2.94}, "neighbours": {"Cs1": "8 F (4 at 3.13 and 4 at 3.19 Å)", "Cs2": "8 F (4 at 2.94 and 4 at 3.14 Å)", "Po": "8 F (4 at 2.15 and 4 at 2.17 Å) [PoF₈ triangular dodecahedron]", "F1": "1 Po at 2.17 Å and 3 Cs (2 at 2.94 and 1 at 3.19 Å)", "F2": "1 Po at 2.15 Å and 3 Cs (1 at 3.13 and 2 at 3.14 Å)"}, "lowest_mixture_of_other_formulas": [{"formula": "Cs2PoF7", "space_group": "C2/c", "share_of_atoms": 0.833, "formation_energy_eV_per_atom": -2.523, "structure_is_by_analogy": true}, {"formula": "CsF", "space_group": "Fm-3m", "share_of_atoms": 0.167, "formation_energy_eV_per_atom": -2.856, "structure_is_from": "the Materials Project"}], "energy_above_that_mixture_meV_per_atom": -20}, "structure": {"cell": {"a": 7.265, "c": 9.377}, "sites": [["Cs", "2a", 0, 0, 0], ["Cs", "4d", 0, 0.5, 0.25], ["Po", "2b", 0, 0, 0.5], ["F", "8i", 0.123, 0.123, 0.3119], ["F", "8i", 0.2009, 0.2009, 0.5648]], "relaxed_in": "r²SCAN", "before_relaxation": {"source": "a guess, made by putting other elements into another crystal's structure, with its cell estimated from like compounds, by learned potentials and a fit to DFT's volumes", "space_group": "I-42m", "cell": {"a": 7.301, "c": 9.351}, "sites": [["Cs", "2a", 0, 0, 0], ["Cs", "4d", 0, 0.5, 0.25], ["Po", "2b", 0, 0, 0.5], ["F", "8i", 0.1229, 0.1229, 0.3129], ["F", "8i", 0.199, 0.199, 0.5663]]}}, "notes_on_the_results": {"notes": ["The states at the Fermi level are averaged over about 0.1 eV. Its bands overlap so little that this average may be what gives it most of them, so they and the Sommerfeld coefficient are only rough.", "The relaxed crystal is itself among the listed phases, one built by analogy with a form of Cs₃TeF₈.", "The magnetic order is undecided, since a rougher run with opposed spins, which are slight within the atomic spheres, ended near or below parallel spins and wasn't followed up.", "Any gap is under 0.05 eV, as the valence and conduction bands touch or nearly do. They are at most 0.03 eV apart.", "With spin–orbit coupling any gap is at most 0.03 eV."]}, "run_times": {"relaxation_and_ground_state": ["The learned potential PET-MAD, first guess at the structure, which DFT may not use (12 atoms): 11 s on 4 vCPUs (AMD EPYC).", "Our DFT code, r²SCAN single point, 6 runs (12 atoms): from 24 s (5×5×5 k-mesh, light settings) to 49 s (5×5×5 k-mesh, spin-polarised, light settings) on 4 vCPUs (Intel Xeon), summing to 3.6 min.", "Our DFT code, r²SCAN single point, 4 runs (spin-polarised): from 15 s (24 atoms, 64 k-points, light settings) to 31 s (12 atoms, 7×7×7 k-mesh) on 16 vCPUs (Intel Xeon), summing to 91 s.", "Our DFT code, r²SCAN relaxation (12 atoms, 144 k-points, spin-polarised, 8 steps): 72 s on 16 vCPUs (Intel Xeon).", "Our DFT code, r²SCAN single point with band energies, 4 runs (12 atoms, 7×7×7 k-mesh, spin-polarised): from 40 s (bands at 13 k-points) to 1.8 min (bands at 309 k-points) on 16 vCPUs (Intel Xeon), summing to 4.7 min.", "Our DFT code, r²SCAN single point with density of states (12 atoms, 75 k-points, 600-point k-mesh for the density of states, spin-polarised): 20 s on 16 vCPUs (Intel Xeon).", "Our DFT code, r²SCAN+SOC single point with density of states (12 atoms, 75 k-points, 600-point k-mesh for the density of states): 96 s on 16 vCPUs (Intel Xeon).", "Our DFT code, r²SCAN+SOC single point with band energies (12 atoms, 75 k-points, bands at 16 k-points): 54 s on 16 vCPUs (Intel Xeon).", "Together these used 3.0 vCPU-hours."]}}